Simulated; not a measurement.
{"formula": "CuSc2B4O10", "space_group": "P2_1/c", "property": "magnetic ground state among collinear orders", "method": {"name": "r²SCAN", "program": "dft", "known_error": "On insulators without a U in our tests, it told rightly whether a magnet has a net moment or is an antiferromagnet in 124 of 135, missed measured ordered moments by 0.4 μB on average, and gave an order to 9 of 22 that really have none. Its competing phases and elements may have used one too. Put on one zero, their energies agreed within 0.13 meV per atom in nine of ten, but about one magnetic run in fifty ended in another state."}, "notes": ["The moments are spins alone, and a site's is that within a sphere whose radius is about 0.4 of its atom's shortest bond.", "A label such as O1 counts that element's sites, in the structure's order."], "caution": "Some of these results are doubtful; see the notes after them.", "structure": {"cell": {"a": 4.453, "b": 7.018, "c": 9.124, "beta": 90.74}, "sites": [["Cu", "2a", 0, 0, 0], ["Sc", "4e", 0.0052, 0.0937, 0.6604], ["B", "4e", 0.4637, 0.2263, 0.4249], ["B", "4e", 0.47, 0.5962, 0.3307], ["O", "4e", 0.208, 0.0895, 0.1719], ["O", "4e", 0.2209, 0.105, 0.4642], ["O", "4e", 0.3206, 0.0933, 0.8611], ["O", "4e", 0.3348, 0.6542, 0.1895], ["O", "4e", 0.3542, 0.7282, 0.4427]], "relaxed_in": "r²SCAN", "starting_structure": "a calculated one from the Open Quantum Materials Database"}, "values": {"magnetic_order": "antiferromagnetic", "kind_of_order_is_decided_in_this_method": false, "net_moment_μB_per_formula_unit": 0.0, "site_moments_μB": {"Cu": [0.68, -0.68], "O1": [0.06, -0.06], "O3": [0.06, -0.06]}, "list_of_orders": [{"order": "the ground state's order (spins opposed in none of the Cu–Cu pairs at 4.45 Å, all at 5.76 Å and none at 7.02 Å)", "energy_meV_per_magnetic_atom": -0.2}, {"order": "spins opposed in none of the Cu–Cu pairs at 4.45 Å, half at 5.76 Å and all at 7.02 Å", "energy_meV_per_magnetic_atom": -0.1}, {"order": "spins opposed in none of the Cu–Cu pairs at 4.45 Å, half at 5.76 Å and none at 7.02 Å", "energy_meV_per_magnetic_atom": -0.1}, {"order": "parallel spins", "energy_meV_per_magnetic_atom": 0}, {"order": "spins opposed in all of the Cu–Cu pairs at 4.45 Å, all at 5.76 Å and none at 7.02 Å", "energy_meV_per_magnetic_atom": 0.4}]}, "ground_state": {"method": "r²SCAN", "program": "dft", "energy_above_hull_meV_per_atom": 11}, "notes_on_the_results": {"notes": ["By their coarse meshes of k-points, the list's energies can be several meV off.", "The lowest orders that were compared lie within 1 meV per magnetic atom of each other, so in this method the crystal would order only below about 10 K, if at all, unless other pairs of spins couple more strongly.", "The magnetic order is undecided, since the lowest states are too close to rank with confidence. One of them has a net moment of 1.0 μB per formula unit, and the values are for another. Spins are parallel out to 4.45 Å, and opposed in all of the Cu–Cu pairs at 5.76 Å and in none at 7.02 Å. The spins form alternating (001) layers, 4.6 Å apart.", "This is the lowest state found from nine collinear starts. The list's distances and energies, per Cu, are from rougher runs with fewer k-points, on the structure relaxed from parallel spins. With the full k-points, and relaxed only where that promised a gain, this state lies 0.2 meV per Cu below parallel spins. Relaxing this order promised next to no gain, so its structure is the one to which the parallel start relaxed. The gap depends on the order: in r²SCAN and on the same k-points, another state, with a net moment of 1.0 μB per formula unit, has a gap that is 0.08 eV narrower. The list leaves out further states, from +0.4 up.", "Without a U, the gap in r²SCAN of a compound with moments on an open d shell can be several times too narrow."]}}